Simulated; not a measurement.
{"formula": "Ca2Cu3", "space_group": "Cmce", "property": "orbital make-up of the electronic states", "method": {"name": "r²SCAN, with Löwdin's projections of the states", "program": "our DFT code", "known_error": "In our tests on 61 crystals, our DFT code and VASP agreed within 0.05 eV on a centre and 1 point on a share nine times in ten, but another choice of orbitals often changes a share by 10 to 60% of itself, and typically moves a centre by 0.1 eV, or by 0.3 for an early metal's d and 0.7 for a metal's p."}, "notes": ["Our DFT code projects the states on free atoms' orbitals, made orthogonal by Löwdin's method, and our own script averages over energy, so counts and shares are approximate.", "A shell's centre is the mean energy of the middle 80% of its filled states, over all its element's atoms, and its marks are the means around their 10% and 90% points. Its count includes its share of the bonds, so a formally empty shell has one too.", "Energies are from the Fermi level, and states are counted down to −12 eV. A shell may have gaps between its marks, so its centre is a mean and needn't be a level. Weight in a distant band can pull a mark far out, and the centre too.", "Densities of states are of both spins, and are converged to about 5%, except beside narrow peaks and in dips. Those at the Fermi level are averaged over about 0.1 eV, so beside a steep edge they take in its tail.", "The empty d shell of Ca is projected on for the shares, and not for the counts.", "The d shell of Ca is wide enough to take in part of the neighbours' states, so its weight at the Fermi level can be too high."], "caution": "Some of these results are doubtful; see the notes after them.", "values": {"filled_shells": {"Cu 3d": {"electrons_per_atom": 9.8, "centre_eV": -3.11, "lower_mark_eV": -3.9, "upper_mark_eV": -2.3}}, "states_at_the_fermi_level_per_eV_per_atom": 0.48, "mean_states_per_eV_per_atom_in_ranges_from_the_fermi_level": {"−1.5 to 0 eV": 0.39, "−0.3 to 0 eV": 0.45, "0 to 0.3 eV": 0.57, "0 to 1.5 eV": 0.62}, "shares_at_the_fermi_level_percent": {"Ca 3d": 40, "Cu 3d": 10, "the rest": 50}, "states_at_the_fermi_level_per_eV_per_atom_of_its_element": {"Ca 3d": 0.48, "Cu 3d": 0.081}}, "structure": {"cell": {"a": 5.091, "b": 9.877, "c": 7.874}, "sites": [["Ca", "8f", 0, 0.1602, 0.4031], ["Cu", "4a", 0, 0, 0], ["Cu", "8e", 0.25, 0.413, 0.25]], "relaxed_in": "r²SCAN", "starting_structure": "a calculated one from the Alexandria database"}, "ground_state": {"method": "r²SCAN", "program": "our DFT code", "energy_above_hull_meV_per_atom": 10, "magnetic_order": "none"}, "notes_on_the_results": {"notes": ["Within 1.5 eV of the Fermi level the density of states, per eV and atom and averaged over about 0.1 eV, is highest (0.75) at +0.60 eV. Within 1.5 eV of the Fermi level it is lowest (0.30) at the lower end of that range.", "The rest of the states lies in shells that aren't named, such as most elements' outer s, or in no orbital, as between the atoms. At the Fermi level it is so large that the named shells are a poor description. Most metals' empty p shells aren't projected on, so their neighbours' counts and shares take in part of that weight."]}, "run_times": {"this_property": ["Our DFT code, r²SCAN single point with density of states, 2 runs (10 atoms, 320 k-points, 2,025-point k-mesh for the density of states): 31 to 41 s each on 16 vCPUs (AMD EPYC).", "Of these, the runs added for the analysis of the shells (methods run: r²SCAN) used 8.3 vCPU-minutes.", "Of these, the runs added for the analysis of the Fermi level (methods run: r²SCAN) used 11 vCPU-minutes.", "A calculation may also rest on runs that weren't added for it."]}}